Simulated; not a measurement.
{"formula": "LaGaV2O8", "space_group": "P-3m1", "property": "spin–orbit splittings at the band edges", "method": {"name": "r²SCAN with spin–orbit coupling", "program": "dft", "known_error": "In our tests on 11 semiconductors with no atom heavier than tellurium, r²SCAN's split-off energies were typically 5% under the measured ones (in Carrier and Wei, arXiv:cond-mat/0403409), while its gaps are usually too narrow, and its spin splittings have had only one test against measurement (Sakano et al., arXiv:1205.3005)."}, "notes": ["The bands, and so the gap, were made self-consistent with spin–orbit coupling, with no atom moved.", "The crystal has an inversion, which with time reversal keeps every level twofold, so no band's spins are split.", "The remaining notes are on the crystal's structure and ground state.", "In our tests on thirteen oxides of pentavalent V, the gap in r²SCAN was from 13% narrower than the measured one to 30% wider, and more often wider."], "structure": {"cell": {"a": 5.452, "c": 6.572}, "sites": [["La", "1a", 0, 0, 0], ["Ga", "1b", 0, 0, 0.5], ["V", "2d", "1/3", "2/3", 0.2375], ["O", "2d", "1/3", "2/3", 0.9859], ["O", "6i", 0.1583, 0.8417, 0.3096]], "relaxed_in": "r²SCAN", "starting_structure": "a calculated one from the Alexandria database"}, "values": {"r²SCAN_gap_without_the_coupling_eV": 3.69, "r²SCAN_gap_with_the_coupling_eV": 3.69, "valence_top_at": "Γ", "conduction_bottom_at": "M", "valence_spin_splitting_meV": 0, "valence_spin_splitting_coefficient_α_eV_Å": 0, "conduction_spin_splitting_meV": 0, "conduction_spin_splitting_coefficient_α_eV_Å": 0}, "ground_state": {"method": "r²SCAN", "program": "dft", "energy_above_hull_meV_per_atom": 52, "magnetic_order": "none"}, "notes_on_the_results": {"notes": ["Without the coupling, neither edge is a threefold level that lies clear of the other bands, so no split-off energy is given."]}, "run_times": {"this_property": ["r²SCAN+SOC single point with band energies (12 atoms, 72 k-points, with a search for the band edges over many further k-points): 9 s on 16 vCPUs (AMD EPYC)."]}}